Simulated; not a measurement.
{"formula": "Ru2Si3", "space_group": "Pbcn", "property": "doping limits", "method": {"name": "r²SCAN supercells of the charged native defects, at one k-point, corrected for their size, and set against HSE06's band edges, with the energies of some that come near setting a limit from a larger supercell of 160 atoms", "program": "VASP 6.6.1, with our DFT code for the band edges and the permittivity, and pydefect 0.10.1 for the correction", "known_error": "Where two crystals' limits differed by 0.75 eV or more, the one with the lower value had reached the higher measured carrier density in 26 of 26 p-type pairs, mostly against three oxides, and 36 of 47 n-type ones, and in wide gaps the limits can be too hopeful by 0.7 eV or more."}, "notes": ["A limit is the Fermi level at which the first of these native defects costs nothing, and says nothing of whether a dopant dissolves or is shallow.", "The remaining notes are on the crystal's structure and ground state.", "In an intermetallic compound, boride, carbide or silicide of a transition metal, the gap in r²SCAN can be too wide as well as too narrow."], "caution": "The crystal's structure or ground state is in some doubt; see the notes after the results.", "values": {"host_band_gap_eV": 1.09, "p_type_limit_above_valence_band_eV": 0.11, "n_type_limit_below_conduction_band_eV": 0.04, "growth_for_these_limits": "the best for each doping"}, "structure": {"cell": {"a": 11.084, "b": 8.946, "c": 5.536}, "sites": [["Ru", "4c", 0, 0.0399, 0.25], ["Ru", "4c", 0, 0.5761, 0.25], ["Ru", "8d", 0.2456, 0.1877, 0.2372], ["Si", "8d", 0.0739, 0.2062, 0.9428], ["Si", "8d", 0.1328, 0.3972, 0.3964], ["Si", "8d", 0.1792, 0.0631, 0.5869]], "relaxed_in": "r²SCAN", "starting_structure": "a calculated one from the Materials Project"}, "ground_state": {"method": "r²SCAN", "program": "our DFT code", "energy_above_hull_meV_per_atom": 0, "magnetic_order": "none"}, "notes_on_the_results": {"notes": ["The limits are from vacancies of Ru and Si; the vacancy of a whole Si₂ group; interstitial Ru and Si; the antisites Ru on Si and Si on Ru. Net charges are in brackets, with any spin. The elements' usual charges are no guide here, so each is taken with its electrons paired at growing charges of both signs, up to one that is too great for it, and beyond 4 only as far as its ions' full charges lead. Unpaired electrons are tried where one of those states has a level for them. A listed state needn't be the defect's stable one anywhere in the gap, and at a high charge may include carriers that the host traps beside it. A defect that rebuilds its bonds in a way that wasn't calculated may cost less, which would make a limit too hopeful. No group was calculated as an interstitial. The supercell has 80 atoms, and its images lie 10.5 Å apart. There, at one mean-value k-point, away from Γ, VASP relaxed 300 defect structures with PBEsol, and then, with r²SCAN, each defect's best at each charge that it held. A relaxation stops, often at its first step in the second functional, once it is predicted to gain under 4 meV more in the first or 8 meV in the second, and that gain is counted. One that runs out of steps may have up to 50 meV left. The size correction (after Kumagai and Oba) uses a static permittivity of 45 to 81 by axis.", "Aligned by the mean electrostatic potential, HSE06's valence-band top lies 0.25 eV below r²SCAN's, and its conduction-band bottom 0.15 eV above r²SCAN's, whose gap is 0.69 eV with the supercell's settings. The chemical potentials are bounded by the crystal's competing phases, calculated in our DFT code with r²SCAN at 0 K. Any lower form of its own formula is ignored.", "With r²SCAN, VASP also relaxed the defects that come within 0.2 eV of setting a limit in a larger supercell, of 160 atoms whose images lie 14.2 Å apart, and corrected them likewise. That changed their energies by +0.37 eV for interstitial Si (4+) and −0.13 eV for the Si vacancy (4−). The results include those changes, while the structures and the other defects' energies are the first cell's. The first cell alone gave a p-type limit of 0.21 eV and an n-type limit of 0.01 eV. In our tests, doubling the cell once more moved such defects' pinning levels by 0.03 eV on average, either way, and by 0.16 at most.", "p-type limit: 0.11 eV, counted from the valence-band top into the gap. With the Fermi level there, interstitial Si (4+) costs nothing. By HSE06's edges that is too near the edge to tell whether p-type doping is hindered. This is in the growth that favours p-type doping most, with chemical potentials, counted from the elements at 0 K, of −0.84 eV for Ru and −0.48 eV for Si, in equilibrium with solid RuSi from the Materials Project.", "In that growth, with the Fermi level at the valence-band top, the formation energies, in the order in which the donors would pin it, are −0.45 eV for interstitial Si (4+), 2.29 eV for interstitial Ru (5+, spin 1/2), 2.02 eV for interstitial Ru (4+, spin 1), 2.72 eV for Si on Ru (5+, spin 1/2), 2.49 eV for Si on Ru (4+), 2.02 eV for interstitial Ru (3+, spin 1/2), 1.51 eV for the Ru vacancy (2+), 1.91 eV for interstitial Si (2+), 3.10 eV for Si on Ru (3+, spin 1/2), 4.20 eV for Ru on Si (4+), 2.22 eV for interstitial Ru (2+), 2.91 eV for Si on Ru (2+), 4.41 eV for Ru on Si (3+, spin 1/2), 3.83 eV for Ru on Si (2+), 4.03 eV for the Si vacancy (2+), 2.20 eV for the Ru vacancy (+, spin 1/2), 2.60 eV for interstitial Ru (+, spin 1/2), 3.43 eV for Si on Ru (+, spin 1/2), 7.59 eV for the Si₂ vacancy (2+), 3.83 eV for Ru on Si (+, spin 1/2), 3.93 eV for the Si vacancy (+, spin 1/2) and 7.01 eV for the Si₂ vacancy (+, spin 1/2). Where a defect costs more at a greater charge, by these energies it never takes that charge with the Fermi level in the gap. Interstitial Si (4+) has 5 Ru at 2.39 to 2.74 Å and 4 Si at 2.44 to 2.85 Å, and one Si atom has moved 1.5 Å away from it.", "n-type limit: 0.04 eV, counted from the conduction-band bottom into the gap. With the Fermi level there, the Si vacancy (4−) costs nothing. By HSE06's edges that is too near the edge to tell whether n-type doping is hindered. This is in the growth that favours n-type doping most, with chemical potentials, counted from the elements at 0 K, of −1.14 eV for Ru and −0.28 eV for Si, in equilibrium with solid RuSi₂ from the Materials Project.", "In that growth, with the Fermi level at the conduction-band bottom, the formation energies, in the order in which the acceptors would pin it, are −0.17 eV for the Si vacancy (4−), 1.05 eV for the Si vacancy (3−, spin 1/2), 1.99 eV for the Ru vacancy (4−), 2.54 eV for the Si₂ vacancy (5−, spin 1/2), 2.60 eV for Ru on Si (5−, spin 1/2), 1.81 eV for the Ru vacancy (3−, spin 1/2), 1.31 eV for the Si vacancy (2−), 1.37 eV for the Ru vacancy (2−), 2.74 eV for Ru on Si (4−, spin 1), 3.05 eV for the Si₂ vacancy (4−, spin 1), 2.87 eV for Ru on Si (3−, spin 1/2), 4.21 eV for Si on Ru (4−), 4.28 eV for interstitial Ru (4−), 3.82 eV for interstitial Ru (3−, spin 1/2), 3.96 eV for Si on Ru (3−, spin 1/2), 4.01 eV for the Si₂ vacancy (3−, spin 1/2), 2.99 eV for interstitial Ru (2−), 3.23 eV for Si on Ru (2−), 3.38 eV for Ru on Si (2−, spin 1), 1.86 eV for the Ru vacancy (−, spin 1/2), 2.16 eV for the Si vacancy (−, spin 1/2), 4.56 eV for interstitial Si (2−), 5.05 eV for the Si₂ vacancy (2−), 3.19 eV for interstitial Ru (−, spin 1/2), 3.25 eV for Si on Ru (−, spin 1/2), 3.83 eV for Ru on Si (−, spin 1/2) and 5.95 eV for the Si₂ vacancy (−, spin 1/2). Where a defect costs more at a greater charge, by these energies it never takes that charge with the Fermi level in the gap. Around the Si vacancy (4−), its 5 nearest Ru (at first 2.35 to 2.73 Å away) move about 0.05 Å outwards, and its 4 nearest Si (at first 2.62 to 2.79 Å away) move by 0.1 to 0.5 Å inwards.", "The Ru vacancy (4+), the Ru vacancy (3+), the Si vacancy (4+), the Si vacancy (3+), the Si₂ vacancy (4+), the Si₂ vacancy (3+), Ru on Si (6+) and Ru on Si (5+) are left out, since each doesn't hold that charge here, and takes electrons from the valence band or from distant atoms. Interstitial Si (3+), interstitial Ru (5−), interstitial Si (4−), interstitial Si (−), interstitial Si (3−), Si on Ru (6−) and Si on Ru (5−) are left out, since each doesn't hold that charge here, and gives electrons to the conduction band or to distant atoms. Whether a defect holds a charge was tested only in PBEsol or r²SCAN, so a state that is left out might be held with the Fermi level between r²SCAN's band edge and HSE06's. Both limits lie beyond r²SCAN's own band edges, so such a state could pin the Fermi level sooner. A hole or an electron in a wide orbital that is made of a band's own states is taken to move with that band's edge from r²SCAN to HSE06. The formation energies above include that change, which is 0.50 eV for the Si vacancy (2+), 0.50 eV for the Si vacancy (+, spin 1/2), 1.50 eV for the Si₂ vacancy (2+), 1.00 eV for the Si₂ vacancy (+, spin 1/2), 0.30 eV for interstitial Si (2+), 0.50 eV for Ru on Si (3+, spin 1/2), 0.25 eV for Si on Ru (3+, spin 1/2), 0.25 eV for Si on Ru (5+, spin 1/2), 0.30 eV for the Ru vacancy (4−), 0.15 eV for the Ru vacancy (3−, spin 1/2), 0.25 eV for the Si vacancy (3−, spin 1/2), 0.50 eV for the Si₂ vacancy (2−), 0.50 eV for the Si₂ vacancy (−, spin 1/2), 0.25 eV for the Si₂ vacancy (3−, spin 1/2), 0.30 eV for interstitial Ru (4−), 0.15 eV for interstitial Ru (3−, spin 1/2), 0.61 eV for interstitial Si (2−), 0.30 eV for Si on Ru (2−), 0.30 eV for Si on Ru (4−), 0.15 eV for Si on Ru (−, spin 1/2) and 0.15 eV for Si on Ru (3−, spin 1/2).", "The remaining notes are on the crystal's structure and ground state.", "Learned potentials relaxed some other structures of this formula and put them higher, and DFT didn't calculate them, so one may still be lower."]}, "run_times": {"this_property": ["Our DFT code, r²SCAN single point (40 atoms, 16 k-points): 28 s on 4 vCPUs (AMD EPYC).", "Our DFT code, HSE06 single point with band energies (40 atoms, 45 k-points, bands at 4 k-points): 5.8 min on 32 vCPUs (AMD EPYC).", "Our DFT code, r²SCAN single point with band energies (40 atoms, 32 k-points, bands at 4 k-points): 14 s on 16 vCPUs (AMD EPYC).", "Our DFT code, r²SCAN DFPT Γ-point phonons, permittivity and Born charges with their ground state (40 atoms, 90 k-points, further k-points of its own for the field's response): 9.1 min on 16 vCPUs (AMD EPYC).", "pydefect, finite-size charge corrections, 368 runs: 1 to 3 s each on 4 vCPUs, summing to 13 min.", "Its runs, timed or not, include those on the perfect crystal, and any on an element, but not those behind its hull of competing phases."]}}